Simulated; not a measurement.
{"what": "the Si 2p and O 1s XPS lines at a defect", "defect": "a dangling bond on Si, backed by three Si (a centre of the Pb family)", "place": "0.9 Å into the Si from interface 4, the lower (110) face of Si under SiO₂", "stack": "HfO₂/SiO₂ on Si(110)", "series": ["XPS lines: the dangling bonds of one stack, in a stack of HfO₂/SiO₂ on Si(110)"], "model": "The clean cell has 290 atoms and is 10.9 × 11.5 Å in the plane. It repeats 15 Å of Si, 5 Å of amorphous SiO₂, 10 Å of amorphous HfO₂ and 5 Å of amorphous SiO₂, with no vacuum. The cell is a periodic stack of 15 Å of Si(110), at its own r²SCAN lattice in the plane, and 10 Å of amorphous HfO₂, of about 8.9 g/cm³, with 5 Å of amorphous SiO₂ between them on each side. The channel's two faces have 20 Si–O and 4 Si–H bonds. The film has just enough oxygen to close every shell. The learned potentials NEP89 and PET-MAD melted the film and cooled it over about 160 ps, with restraints that kept the faces' chosen bonds, the layers and a small dipole, and kept it from crystallising. It was chosen from several such quenches for a clean gap and a weak field in the channel, in r²SCAN. r²SCAN made and undid 24 defects in it, to let it settle, and relaxed its atoms and its period. A real interface has many local structures, and this is only one model.", "method": "XPS binding energies by ΔSCF in VASP 6.6.1, with plane waves to 420 eV and PAW potentials, in the screened hybrid HSE06, the meta-GGA r²SCAN and the GGA PBEsol, each self-consistent. A binding energy is the total energy with one core electron taken from one atom, less the ground state's, with the atoms held. The valence electrons relax about the hole. The hole is spherical and has no spin, and the other core electrons are frozen, so there are no multiplets, spin–orbit splittings, satellites or widths. The structures were relaxed beforehand in our DFT code's HSE06. The runs have the one k-point (¼, ¼, ¼). The electron leaves the cell, and the hole's periodic images are removed by this study's own solution of Komsa and Pasquarello's model, with the layers' calculated optical permittivities. That leaves a lone hole at its nearest interface, with the thick layer on each side going on for ever, and with any layer of under 8.5 Å between them as it is. No layer has free carriers. The defect has the lowest form that a search found near its site, from starts that were built by rule or proposed by learned potentials. It's named as it was built, and its bonds show what it became. Only a few of the added and near atoms have a hole. Most near ones were picked for a bond to an added atom or for the largest change of their potential in our DFT code, so they aren't typical. Each charge has the spin that a search for lower electronic states found in our DFT code, and keeps it with the hole. Of the charges that stayed at the defect, those given are up to three that HSE06 has lowest as the Fermi level crosses the gap of Si, with the one at its top, and the neutral one of a bare O vacancy. None under −4 was tried, and those over +4 only for some impurities and added protons. The defect's own images are removed by that model too, with static permittivities, and its cell is lined up with the clean stack at the far atoms. The PAW files are H, Hf_sv_GW, O and Si_GW. VASP's warning from BRMIX comes once, as a charged cell's run starts from neutral atoms' densities, and is harmless there. Where mixing didn't settle, a run went on by direct minimisation, and any error from FEXCP is that first try's.", "known_errors": "Against measurements, this study's HSE06 values (r²SCAN's at metals) were off on average by 0.32 eV (28.4%) in 55 shifts of atoms at interfaces or defects (with the right sign in 50 of the 51 of 0.3 eV or more), 0.33 eV (12.1%) in 16 shifts between layers (with the right sign in 16 of the 16 of 0.3 eV or more) and 0.42 eV (42% of a typical shift of 1 eV) in 38 lines counted from another element's or from a metal's Fermi level. Our marks are 25% with nine right signs in ten for each of the first two groups, and 0.5 eV for the third. By those, the first misses. Without GeO₂'s values, whose miss led us to change Ge's PAW file, the first group was 0.29 eV (26.6%) off, and the first misses. 49 more measured values have no calculated one. A measured peak's assignment to a bonding is itself often inferred, and some were measured on another shell, as Ga's and Ge's 3d. Of the shifts in the first two groups, Si's 36 were 0.20 eV (10.8%) off; O's 12 were 0.50 eV (32.1%) off. As a test of the frozen core, HSE06's shifts between gas molecules were set against all-electron ΔSCF in PySCF: Si 2p was, on average over 5 shifts, 0.26 eV (12%) too large; O 1s was, on average over 15 shifts, 0.02 eV (1%) off. In r²SCAN, a cell of twice the area moved six shifts in three clean stacks by up to 0.04 eV (4% of a shift of 1 eV), and a 4 × 4 mesh of k-points by up to 0.01. A shift between two layers includes this model's interface dipole. Its error can only be judged from the band offsets, which have the functional's own error too. In our DFT code's HSE06 its barrier for holes from Si into amorphous SiO₂, as a mean over its interfaces, is 0.91 eV (20%) under the median of 4 laboratories' measurements. In our DFT code's HSE06 its barrier for holes from amorphous HfO₂ into amorphous SiO₂, as a mean over its interfaces, is 0.26 eV (25%) under the median of 2 laboratories' measurements. Over this study's defects the size checks average 0.02, 0.03 and 0.07 eV at charges 0, ±1 and ±2 (about 9, 3 and 6% of the initial-state changes), though far-reaching forms have none. At ±3 and ±4, where few have one, the correction for the defect's images averages 0.4 eV (25%). No higher charge has one, so those are the least sure. ", "notes": ["An unpaired electron splits the lines of the atoms that it lies on, and the values are of the mean.", "No value is given where it wasn't run, as r²SCAN's hole had drawn electrons into an empty level. That is so in HSE06 for Si1 in charge +1 and Si1 in charge 0.", "No value is given where the hole pulls an empty level under the filled ones, and draws electrons into it, which sudden photoemission need not do. That is so in r²SCAN and PBEsol for Si1 in charge +1 and Si1 in charge 0.", "A hole and its periodic images can pull an empty level under the filled ones, and the lowest state then has electrons in that level, which sudden photoemission need not put there. Where that happened or was likely, or the run didn't settle, the value is instead that of the state which direct minimisation reaches from the ground state's orbitals, with no empty bands, of which VASP warns. That is so in r²SCAN and PBEsol for O110 in charge +1."], "conventions": "A shift is positive where the binding energy is higher, and counts from a layer's mean line in the clean stack: Si 2p from that of the Si and O 1s from that of the amorphous SiO₂ between interfaces 1 and 2. A mean line is that of the layer's regular inner atoms, with their mean initial state and the mean screening of up to three of them. A shift's initial-state part is that of the core's Kohn–Sham level in the ground state, and its final-state part is the rest, which comes from how the hole is screened. Each binding energy is calculated as a difference from the same line in a gas, and put on an absolute scale by the measured Si 2p at 107.3 eV in SiH₄ (as given in Ozaki, arXiv:1607.05544, 2016) and O 1s at 539.9 eV in H₂O (as given in Huang, J. Chem. Theory Comput., 20, 7990, 2024). A shift uses no measured value. The valence edge of Si is its bulk's, at the layer's middle in the clean stack, in each functional's own bands, and a crystal's includes spin–orbit coupling. Its distance from this cell's last filled level is our DFT code's, with r²SCAN's for PBEsol. A measurement from the Fermi level is higher by that level's height over the edge. An IAO charge is an atom's charge in our DFT code's intrinsic atomic orbitals, in HSE06, without the hole. Atoms keep their numbers in the clean stack. A depth counts from the plane that divides two layers, which an interface's own atoms can lie on either side of. Interface 1 is the upper (110) face of Si under SiO₂. Interface 2 is the first interface of SiO₂ with HfO₂. Interface 3 is the second interface of SiO₂ with HfO₂. Interface 4 is the lower (110) face of Si under SiO₂. Added atoms follow the last. A change is an atom's binding energy with the defect, less its own in the clean stack. Places in Å count from the defect's centre, with z across the layers. A size check is what a cell of twice the area, relaxed again, would add to a line's initial-state part, going by the potential at that atom in our DFT code's HSE06. The values don't include it.", "mean_lines_of_the_clean_stack": [{"line": "Si 2p", "layer": "Si", "inner_atoms": 48, "of_which_a_hole_counts_in_the_mean": 1, "shift_eV": "the zero", "Si 2p binding energy from the valence edge of Si, eV": {"HSE06": 99.12, "r²SCAN": 99.26, "PBEsol": 99.57}, "standard_deviation_of_their_initial_state_shifts_in_PBEsol_eV": 0.06, "slope_of_the_layer's_initial_state_shifts_along_z_in_PBEsol_eV_per_nm": 0.02, "part of the line that is screening by the other layers, in the continuum model, eV": 0.03}, {"line": "Si 2p", "layer": "amorphous SiO₂ between interfaces 1 and 2", "inner_atoms": 9, "of_which_a_hole_counts_in_the_mean": 3, "shift_eV": {"HSE06": 3.37, "r²SCAN": 3.46, "PBEsol": 3.07}, "Si 2p binding energy from the valence edge of Si, eV": {"HSE06": 102.49, "r²SCAN": 102.73, "PBEsol": 102.64}, "standard_deviation_of_their_initial_state_shifts_in_PBEsol_eV": 0.2, "slope_of_the_layer's_initial_state_shifts_along_z_in_PBEsol_eV_per_nm": 0.42, "part of the line that is screening by the other layers, in the continuum model, eV": -0.66}, {"line": "O 1s", "layer": "amorphous SiO₂ between interfaces 1 and 2", "inner_atoms": 19, "of_which_a_hole_counts_in_the_mean": 3, "shift_eV": "the zero", "O 1s binding energy from the valence edge of Si, eV": {"HSE06": 531.88, "r²SCAN": 532.19, "PBEsol": 532.32}, "standard_deviation_of_their_initial_state_shifts_in_PBEsol_eV": 0.23, "slope_of_the_layer's_initial_state_shifts_along_z_in_PBEsol_eV_per_nm": 0.42, "part of the line that is screening by the other layers, in the continuum model, eV": -0.62}, {"line": "O 1s", "layer": "amorphous HfO₂", "inner_atoms": 29, "of_which_a_hole_counts_in_the_mean": 3, "shift_eV": {"HSE06": -1.73, "r²SCAN": -1.76, "PBEsol": -1.64}, "O 1s binding energy from the valence edge of Si, eV": {"HSE06": 530.15, "r²SCAN": 530.42, "PBEsol": 530.68}, "standard_deviation_of_their_initial_state_shifts_in_PBEsol_eV": 0.32, "slope_of_the_layer's_initial_state_shifts_along_z_in_PBEsol_eV_per_nm": -0.18, "part of the line that is screening by the other layers, in the continuum model, eV": 0.01}, {"line": "Si 2p", "layer": "amorphous SiO₂ between interfaces 3 and 4", "inner_atoms": 11, "of_which_a_hole_counts_in_the_mean": 3, "shift_eV": {"HSE06": 3.28, "r²SCAN": 3.4, "PBEsol": 3.05}, "Si 2p binding energy from the valence edge of Si, eV": {"HSE06": 102.41, "r²SCAN": 102.66, "PBEsol": 102.62}, "standard_deviation_of_their_initial_state_shifts_in_PBEsol_eV": 0.23, "slope_of_the_layer's_initial_state_shifts_along_z_in_PBEsol_eV_per_nm": 0.2, "part of the line that is screening by the other layers, in the continuum model, eV": -0.57}, {"line": "O 1s", "layer": "amorphous SiO₂ between interfaces 3 and 4", "inner_atoms": 14, "of_which_a_hole_counts_in_the_mean": 3, "shift_eV": {"HSE06": -0.12, "r²SCAN": -0.11, "PBEsol": -0.07}, "O 1s binding energy from the valence edge of Si, eV": {"HSE06": 531.76, "r²SCAN": 532.08, "PBEsol": 532.25}, "standard_deviation_of_their_initial_state_shifts_in_PBEsol_eV": 0.2, "slope_of_the_layer's_initial_state_shifts_along_z_in_PBEsol_eV_per_nm": 0.2, "part of the line that is screening by the other layers, in the continuum model, eV": -0.55}], "the_same_atoms_in_the_clean_stack": [{"atom": "Si1", "place": "0.9 Å into the Si from interface 4", "bonds_angstrom": {"H109": 1.488, "Si18": 2.31, "Si2": 2.334, "Si5": 2.335}, "iao_charge": 0.0, "Si 2p shift, eV": {"HSE06": -0.24, "r²SCAN": -0.2, "PBEsol": -0.23}, "parts_of_PBEsol's_shift_eV": {"initial_state": -0.55, "final_state": 0.32}}, {"atom": "O110", "place": "0.6 Å into the amorphous SiO₂ from interface 4", "bonds_angstrom": {"Si239": 1.615, "Si2": 1.657}, "bond_angles_degrees": [140], "iao_charge": -0.89, "O 1s shift, eV": {"HSE06": -0.81, "r²SCAN": -0.8, "PBEsol": -0.76}, "parts_of_PBEsol's_shift_eV": {"initial_state": -0.1, "final_state": -0.66}}], "with_the_defect": [{"charge": "+1", "net_spin_moment_mu_B": 0, "Fermi levels at which our DFT code's HSE06 has it lowest of the charges that stayed at the defect, in eV over the valence edge of Si where that layer comes nearest, in a gap of 1.13 eV": [0.0, 0.19], "place": "1.2 Å into the Si from interface 4", "atoms_with_a_hole": [{"atom": "Si1", "which": "0.0 Å from the defect's centre", "place": "1.2 Å into the Si from interface 4", "bonds_angstrom": {"Si18": 2.284, "Si5": 2.305, "Si2": 2.314}, "bond_angles_degrees": [113, 122, 122], "iao_charge": 0.16, "size_check_eV": 0.0}, {"atom": "O110", "which": "3.3 Å from the defect's centre", "place": "0.6 Å into the amorphous SiO₂ from interface 4", "bonds_angstrom": {"Si239": 1.625, "Si2": 1.636}, "bond_angles_degrees": [140], "iao_charge": -0.89, "O 1s shift, eV": {"HSE06": -0.37, "r²SCAN": -0.43, "PBEsol": -0.44}, "parts_of_PBEsol's_shift_eV": {"initial_state": 0.35, "final_state": -0.79}, "change_eV": {"HSE06": 0.45, "r²SCAN": 0.37, "PBEsol": 0.32}, "parts_of_PBEsol's_change_eV": {"initial_state": 0.45, "final_state": -0.13}, "size_check_eV": -0.02}], "near_atoms_angstrom": {"Si1": [0.0, 0.0, 0.0], "Si18": [-1.65, 0.05, 1.58], "Si5": [1.08, 1.91, -0.72], "Si2": [1.19, -1.93, -0.47], "O113": [1.56, 1.49, -2.26], "O110": [2.07, -1.8, -1.84], "O168": [-0.92, 1.59, -2.89], "Si14": [2.51, -1.81, 1.5], "Si29": [-0.19, 0.08, 3.43], "Si17": [2.56, 1.96, 1.24], "Si20": [-2.86, -1.94, 1.51], "Si235": [0.53, 1.27, -3.53], "Si3": [-0.19, -3.82, -0.34], "Si23": [-2.97, 2.0, 1.39], "Si6": [-0.23, 3.91, -0.57], "Si27": [1.19, 1.98, 3.24], "Si28": [1.12, -1.86, 3.39]}, "PBEsol's initial-state changes of the near atoms' lines, with no hole, eV": {"Si1 2p": 1.35, "Si18 2p": 0.57, "Si5 2p": 0.48, "Si2 2p": 0.61, "O113 1s": 0.4, "O110 1s": 0.45, "O168 1s": 0.35, "Si14 2p": 0.48, "Si29 2p": 0.44, "Si17 2p": 0.34, "Si20 2p": 0.33, "Si235 2p": 0.3, "Si3 2p": 0.4, "Si23 2p": 0.32, "Si6 2p": 0.38, "Si27 2p": 0.28, "Si28 2p": 0.28}}, {"charge": "0", "net_spin_moment_mu_B": 1, "hirshfeld_spins_in_dft's_HSE06": {"Si1": 0.55}, "Fermi levels at which our DFT code's HSE06 has it lowest of the charges that stayed at the defect, in eV over the valence edge of Si where that layer comes nearest, in a gap of 1.13 eV": [0.19, 1.02], "place": "0.9 Å into the Si from interface 4", "atoms_with_a_hole": [{"atom": "Si1", "which": "0.0 Å from the defect's centre", "place": "0.9 Å into the Si from interface 4", "bonds_angstrom": {"Si18": 2.292, "Si5": 2.309, "Si2": 2.319}, "bond_angles_degrees": [108, 117, 117], "iao_charge": -0.1, "size_check_eV": 0.0}, {"atom": "O110", "which": "3.3 Å from the defect's centre", "place": "0.6 Å into the amorphous SiO₂ from interface 4", "bonds_angstrom": {"Si239": 1.616, "Si2": 1.654}, "bond_angles_degrees": [139], "iao_charge": -0.89, "O 1s shift, eV": {"HSE06": -0.8, "r²SCAN": -0.79, "PBEsol": -0.75}, "parts_of_PBEsol's_shift_eV": {"initial_state": -0.08, "final_state": -0.67}, "change_eV": {"HSE06": 0.02, "r²SCAN": 0.01, "PBEsol": 0.01}, "parts_of_PBEsol's_change_eV": {"initial_state": 0.02, "final_state": -0.01}, "size_check_eV": 0.0}], "near_atoms_angstrom": {"Si1": [0.0, 0.0, 0.0], "Si18": [-1.4, 0.08, 1.82], "Si5": [1.24, 1.9, -0.43], "Si2": [1.39, -1.84, -0.17], "O113": [1.75, 1.58, -2.01], "O110": [2.28, -1.76, -1.57], "O168": [-0.73, 1.71, -2.75], "Si235": [0.75, 1.34, -3.28], "Si29": [0.01, 0.11, 3.68], "Si20": [-2.64, -1.88, 1.79], "Si17": [2.76, 1.99, 1.47], "Si14": [2.74, -1.8, 1.75], "Si3": [0.04, -3.75, -0.06], "Si23": [-2.75, 2.01, 1.66], "O148": [0.58, -0.19, -3.83], "Si6": [-0.01, 3.93, -0.29], "O111": [-1.05, -3.6, -1.25]}, "PBEsol's initial-state changes of the near atoms' lines, with no hole, eV": {"Si1 2p": 0.22, "Si18 2p": 0.06, "Si5 2p": -0.01, "Si2 2p": 0.08, "O113 1s": 0.0, "O110 1s": 0.02, "O168 1s": 0.04, "Si235 2p": 0.02, "Si29 2p": 0.03, "Si20 2p": 0.01, "Si17 2p": -0.01, "Si14 2p": 0.04, "Si3 2p": 0.01, "Si23 2p": 0.01, "O148 1s": 0.0, "Si6 2p": 0.01, "O111 1s": 0.0}}, {"charge": "−1", "net_spin_moment_mu_B": 0, "Fermi levels at which our DFT code's HSE06 has it lowest of the charges that stayed at the defect, in eV over the valence edge of Si where that layer comes nearest, in a gap of 1.13 eV": [1.03, 1.13], "place": "0.6 Å into the Si from interface 4", "atoms_with_a_hole": [{"atom": "Si1", "which": "0.0 Å from the defect's centre", "place": "0.6 Å into the Si from interface 4", "bonds_angstrom": {"Si18": 2.307, "Si5": 2.334, "Si2": 2.334}, "bond_angles_degrees": [98, 105, 106], "iao_charge": -0.36, "Si 2p shift, eV": {"HSE06": -1.75, "r²SCAN": -1.69, "PBEsol": -1.47}, "parts_of_PBEsol's_shift_eV": {"initial_state": -1.47, "final_state": 0.0}, "change_eV": {"HSE06": -1.51, "r²SCAN": -1.49, "PBEsol": -1.25}, "parts_of_PBEsol's_change_eV": {"initial_state": -0.92, "final_state": -0.33}, "size_check_eV": 0.01}, {"atom": "O110", "which": "3.3 Å from the defect's centre", "place": "0.6 Å into the amorphous SiO₂ from interface 4", "bonds_angstrom": {"Si239": 1.607, "Si2": 1.674}, "bond_angles_degrees": [141], "iao_charge": -0.9, "O 1s shift, eV": {"HSE06": -1.3, "r²SCAN": -1.25, "PBEsol": -1.15}, "parts_of_PBEsol's_shift_eV": {"initial_state": -0.49, "final_state": -0.66}, "change_eV": {"HSE06": -0.48, "r²SCAN": -0.45, "PBEsol": -0.39}, "parts_of_PBEsol's_change_eV": {"initial_state": -0.38, "final_state": -0.01}, "size_check_eV": 0.01}], "near_atoms_angstrom": {"Si1": [0.0, 0.0, 0.0], "Si18": [-1.01, 0.14, 2.07], "Si5": [1.43, 1.84, -0.08], "Si2": [1.62, -1.68, 0.17], "O113": [2.0, 1.66, -1.67], "O168": [-0.46, 1.87, -2.58], "O110": [2.56, -1.66, -1.21], "Si235": [1.03, 1.43, -2.96], "O148": [0.86, -0.11, -3.51], "Si20": [-2.32, -1.78, 2.13], "Si3": [0.35, -3.66, 0.28], "O119": [-2.74, 2.15, -1.3], "Si23": [-2.41, 2.04, 1.98], "O111": [-0.75, -3.6, -0.92], "Si141": [-1.56, 2.92, -2.08], "O116": [-2.98, -2.3, -1.22], "Si6": [0.29, 3.96, 0.05]}, "PBEsol's initial-state changes of the near atoms' lines, with no hole, eV": {"Si1 2p": -0.92, "Si18 2p": -0.44, "Si5 2p": -0.5, "Si2 2p": -0.43, "O113 1s": -0.41, "O168 1s": -0.33, "O110 1s": -0.38, "Si235 2p": -0.29, "O148 1s": -0.23, "Si20 2p": -0.32, "Si3 2p": -0.33, "O119 1s": -0.28, "Si23 2p": -0.29, "O111 1s": -0.29, "Si141 2p": -0.24, "O116 1s": -0.28, "Si6 2p": -0.33}}], "agreement_of_the_functionals_on_the_changes": {"margin": 0.1, "all methods": {"on_each_atom's_sign": {"agree": 3, "disagree": 0, "too_close_to_tell": 1}, "on_each_pair's_order": {"agree": 6, "disagree": 0}}, "r²SCAN against HSE06": {"on_each_atom's_sign": {"agree": 3, "disagree": 0, "too_close_to_tell": 1}, "on_each_pair's_order": {"agree": 6, "disagree": 0}, "mean_difference": -0.01, "mean_absolute_difference_as_percent_of_the_mean_size": 5.7, "mean_absolute_difference_in_changes_between_atoms_as_percent_of_their_mean_size": 5.6}, "PBEsol against HSE06": {"on_each_atom's_sign": {"agree": 3, "disagree": 0, "too_close_to_tell": 1}, "on_each_pair's_order": {"agree": 6, "disagree": 0}, "mean_difference": 0.0525, "mean_absolute_difference_as_percent_of_the_mean_size": 19.9, "mean_absolute_difference_in_changes_between_atoms_as_percent_of_their_mean_size": 19.9}}, "median minutes for one hole on 32 CPUs, with each functional starting from the last one's orbitals": {"PBEsol": 13.7, "r²SCAN": 11.0, "HSE06": 55.2}, "run_times": ["single points of the ground state in VASP, in PBEsol, then r²SCAN, then HSE06, 4 runs (289 to 290 atoms): 4,408 to 7,055 s each on 32 vCPUs (AMD EPYC).", "single points with a core hole in VASP, in PBEsol, then r²SCAN, then HSE06, 22 runs (289 to 290 atoms): 3,461 to 9,476 s each on 32 vCPUs (AMD EPYC, Intel Xeon).", "single points with a core hole in VASP, in PBEsol, then r²SCAN, 2 runs (289 atoms): 2,297 to 2,439 s each on 32 vCPUs (AMD EPYC).", "single points with a core hole and no empty bands in VASP, from PBEsol's ground state, in PBEsol, then r²SCAN (289 atoms): 1,195 s on 32 vCPUs (AMD EPYC)."]}